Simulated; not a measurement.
{"formula": "C11H12N6O3", "space_group": "Cc", "property": "refractive index and optical absorption", "method": {"name": "r²SCAN+rVV10 by independent particles, moved to HSE06's gap, without excitons, local fields, phonons or spin–orbit coupling", "program": "dft", "known_error": "In our tests on three crystals of molecules or rare-gas atoms the refractive index was 6 to 9% too high, partly because their relaxed cells are denser than the measured ones."}, "notes": ["Local fields, which are strong in a molecule or a molecular ion, would lower the index most along its bonds, and can halve the birefringence, though they hardly changed a carbonate's.", "The onsets rest on HSE06's gap, which is too narrow in such crystals, and leave out excitons, which lower a real edge and so take back much of that error, or reverse it. In our two tests, that gap lay 0.3 and 0.4 eV above the measured edge of absorption.", "Coordinates of k are in the reciprocal axes of the conventional cell.", "The remaining notes are on the crystal's structure and ground state.", "In a crystal of molecules, the gap in r²SCAN+rVV10 was typically 35 to 45% narrower than by G₀W₀ in our tests."], "values": {"refractive_index_at_long_wavelengths": 1.81, "electronic_permittivity": 3.27, "refractive_index_at_589_nm": 1.87, "refractive_index_at_589_nm_by_polarisation": {"at 31° from a": 1.55, "along b": 1.89, "at 50° from c": 2.12}, "birefringence_at_long_wavelengths": 0.494, "birefringence_at_589_nm": 0.571, "abbe_number": 18, "onset_of_direct_absorption_at_1_per_μm_eV": 4.19, "onset_above_band_gap_eV": 0.04, "onset_of_direct_absorption_at_10_per_μm_eV": 4.27, "direct_absorption_at_589_nm_per_μm": 0, "efficiency_of_an_ideal_solar_cell_0.5_μm_thick_by_direct_absorption_percent": 0.0}, "structure": {"cell": {"a": 11.201, "b": 12.982, "c": 8.484, "beta": 109.35}, "sites": [["C", "4a", 0, 0.0004, 0], ["C", "4a", 0.0121, 0.3589, 0.7974], ["C", "4a", 0.0188, 0.4655, 0.7843], ["C", "4a", 0.1763, 0.0381, 0.7569], ["C", "4a", 0.3009, 0.4479, 0.7256], ["C", "4a", 0.3177, 0.4491, 0.2746], ["C", "4a", 0.3482, 0.0438, 0.0272], ["C", "4a", 0.3881, 0.3768, 0.8179], ["C", "4a", 0.4186, 0.4213, 0.4135], ["C", "4a", 0.4228, 0.1931, 0.1697], ["C", "4a", 0.4366, 0.016, 0.6477], ["H", "4a", 0.0738, 0.3174, 0.9043], ["H", "4a", 0.0867, 0.4897, 0.3802], ["H", "4a", 0.1087, 0.1664, 0.6281], ["H", "4a", 0.1106, 0.1051, 0.1692], ["H", "4a", 0.2291, 0.18, 0.8349], ["H", "4a", 0.2228, 0.422, 0.6191], ["H", "4a", 0.2611, 0.0859, 0.3984], ["H", "4a", 0.2514, 0.3908, 0.2055], ["H", "4a", 0.3818, 0.296, 0.7828], ["H", "4a", 0.4145, 0.2762, 0.1716], ["H", "4a", 0.4397, 0.0991, 0.6358], ["H", "4a", 0.4325, 0.3425, 0.4581], ["O", "4a", 0.0925, 0.316, 0.4258], ["O", "4a", 0.1008, 0.2374, 0.2039], ["O", "4a", 0.2518, 0.2166, 0.442], ["N", "4a", 0.1001, 0.0271, 0.1432], ["N", "4a", 0.1479, 0.2573, 0.3583], ["N", "4a", 0.1691, 0.1386, 0.7382], ["N", "4a", 0.2607, 0.0064, 0.3923], ["N", "4a", 0.3419, 0.1461, 0.0371], ["N", "4a", 0.4864, 0.4021, 0.9527]], "relaxed_in": "r²SCAN+rVV10", "starting_structure": "a measured one from the Crystallography Open Database"}, "ground_state": {"method": "r²SCAN+rVV10", "program": "dft", "energy_above_hull_meV_per_atom": 293, "magnetic_order": "none"}, "notes_on_the_results": {"notes": ["Every transition is moved up by 0.76 eV, which makes the least direct gap 4.18 eV, as in HSE06. The band gap in HSE06 is 4.15 eV, and without phonons nothing is absorbed between the two.", "The transition across r²SCAN+rVV10's least direct gap, at a point near k = (0.6, 0.03, −0.03), is weak: its Kane energy 2|p|²/m is 0.04 eV, as a mean over polarisations. The first transition at that point whose mean Kane energy is 1 eV or more lies 0.36 eV higher. But absorption is strong just above that gap, so the transition across the least direct gap doesn't describe the edge.", "Some polarisation reaches 1 per μm at 4.18 eV, and at 4.36 eV all of them do, a spread of 0.18 eV. The first polarisation lies along b and the last at 22° from a, 90° apart.", "Up to 11 eV, the mean ε₂, smoothed by 0.1 eV, has peaks of 4.7 at 4.6 eV, 5.1 at 6.4 eV and 0.99 at 9.0 eV.", "The remaining notes are on the crystal's structure and ground state.", "Its volume ends 6% smaller than in the measured structure from which it began. The calculation leaves out thermal and zero-point expansion."]}, "run_times": {"this_property": ["HSE06 single point with band energies (64 atoms, 12 k-points, bands at 4 k-points): 47 s on 16 vCPUs (AMD EPYC).", "r²SCAN+rVV10 single point with independent-particle optics (64 atoms, 36 k-points, 251 bands, k·p interpolation between the k-points): 77 s on 16 vCPUs (Intel Xeon).", "r²SCAN+rVV10 single point with independent-particle optics (64 atoms, 36 k-points, 1 k-point for the optics, 88 empty bands): 80 s on 16 vCPUs (Intel Xeon).", "Together these used 54 vCPU-minutes."]}}